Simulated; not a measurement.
{"formula": "Mg3Zn2In", "space_group": "P4/mmm", "property": "electric field gradients and quadrupole couplings", "method": {"name": "r²SCAN", "program": "dft", "known_error": "In our tests on 74 crystals, 83 quadrupole couplings of various elements lay typically 10% from the measured ones, and within 25% four times in five, though small ones can be far off."}, "notes": ["The gradients are for atoms at rest. Vzz is the tensor's principal value of largest size. A coupling is the size of eQVzz/h, for the isotope's tabulated quadrupole moment Q (Stone, IAEA, INDC(NDS)-0833, 2021). A site's number counts its element's sites in the structure's order.", "Spin–orbit coupling is left out, which can move the gradients at and beside In. In our tests it moved some heavy elements' by next to nothing, and Bi's in Bi₂Se₃ by over half."], "caution": "Some of these results are doubtful; see the notes after them.", "structure": {"cell": {"a": 3.231, "c": 11.045}, "sites": [["Mg", "1a", 0, 0, 0], ["Mg", "2g", 0, 0, 0.3016], ["Zn", "2h", 0.5, 0.5, 0.1491], ["In", "1d", 0.5, 0.5, 0.5]], "relaxed_in": "r²SCAN", "starting_structure": "a calculated one from the Alexandria database"}, "values": {"sites": {"Mg1": {"Vzz_1e21_V_per_m2": 0.37, "asymmetry": 0.0, "isotope": "25Mg", "quadrupole_coupling_size_MHz": 1.77, "highest_NQR_line_MHz": 0.53}, "Mg2": {"Vzz_1e21_V_per_m2": 0.23, "asymmetry": 0.0, "isotope": "25Mg", "quadrupole_coupling_size_MHz": 1.11, "highest_NQR_line_MHz": 0.332}, "Zn": {"Vzz_1e21_V_per_m2": 0.41, "asymmetry": 0.0, "isotope": "67Zn", "quadrupole_coupling_size_MHz": 1.2, "highest_NQR_line_MHz": 0.361}, "In": {"Vzz_1e21_V_per_m2": -1.59, "asymmetry": 0.0, "Vzz_axis": "along c", "isotope": "115In", "quadrupole_coupling_size_MHz": 29.7, "highest_NQR_line_MHz": 4.95}}}, "ground_state": {"method": "r²SCAN", "program": "dft", "energy_above_hull_meV_per_atom": 64, "magnetic_order": "none"}, "notes_on_the_results": {"notes": ["At In, a coarser mesh of k-points changes the gradient by 14%.", "By Löwdin's projections, In's p orbital along the axis of Vzz holds 1.19 electrons, and the two across it 0.85 each on average. These counts move charge from anions to cations, so they compare only between sites with like neighbours, and to about 0.03 electron. In our tests such counts followed large changes of a gradient, but not always those of about 10%.", "At Mg1, Mg2 and Zn, a coarser mesh of k-points may change the gradient by up to a quarter, or by 0.04 × 10²¹ V/m² where it is small."]}, "run_times": {"this_property": ["r²SCAN single point with electric field gradients (6 atoms, 3,240 k-points): 11 s on 16 vCPUs (AMD EPYC).", "r²SCAN single point with electric field gradients (6 atoms, 1,568 k-points): 16 s on 4 vCPUs (AMD EPYC).", "r²SCAN single point (6 atoms, 726 k-points): 13 s on 4 vCPUs (AMD EPYC).", "Together these used 4.9 vCPU-minutes."]}}